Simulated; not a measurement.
{"formula": "BaSr5S6", "space_group": "C2/m", "property": "effective masses", "method": {"name": "r²SCAN+rVV10 without spin–orbit coupling or phonons, as the bare bands' conductivity masses, averaged over each edge's carriers at 300 K", "program": "The DFT code and BoltzTraP2 26.3.1", "known_error": "In our tests against HSE06 with spin–orbit coupling, r²SCAN's mean masses were 8% off for the electrons of 12 semiconductors and 13% off for the holes of nine, which were mostly too light."}, "notes": ["A carrier's mass is the harmonic mean over directions.", "The distance to the next band is the least at one k-point, among the states within 0.1 eV of the edge.", "Coordinates of k are in the reciprocal axes of the conventional cell.", "The remaining notes are on the crystal's structure and ground state.", "The gap in r²SCAN+rVV10 is typically 20 to 30% too narrow, by our tests."], "values": {"electron_mass_mₑ": 0.43, "electron_density_of_states_mass_mₑ": 1.0, "effective_density_of_conduction_states_at_300_K_per_cm3": 2.7e+19, "conduction_bottom_at": "zone-boundary point k = (0, 1, 0)", "distance_to_the_next_conduction_band_eV": 0.58, "hole_mass_mₑ": 0.94, "hole_masses_by_direction_mₑ": {"along b": 0.92, "at 7° from [101]": 0.94, "at 7° from [10−1]": 0.96}, "hole_density_of_states_mass_mₑ": 2.1, "effective_density_of_valence_states_at_300_K_per_cm3": 7.6e+19, "valence_top_at": "Γ", "distance_to_the_next_valence_band_eV": 0.0}, "structure": {"cell": {"a": 7.451, "b": 12.905, "c": 7.448, "beta": 109.5}, "sites": [["Ba", "2a", 0, 0, 0], ["Sr", "2d", 0, 0.5, 0.5], ["Sr", "4g", 0, 0.3331, 0], ["Sr", "4h", 0, 0.1661, 0.5], ["S", "4i", 0.2568, 0, 0.7447], ["S", "8j", 0.2441, 0.329, 0.7456]], "relaxed_in": "r²SCAN+rVV10", "starting_structure": "a calculated one from the Alexandria database"}, "ground_state": {"method": "r²SCAN+rVV10", "program": "dft", "energy_above_hull_meV_per_atom": 11, "magnetic_order": "none"}, "notes_on_the_results": {"notes": ["Three bands meet at the valence top."]}, "run_times": {"this_property": ["r²SCAN+rVV10 single point with band energies, 6 runs (12 atoms, 3×3×3 k-mesh): from 8 s (bands at 55 k-points) to 19 s (bands at 297 k-points) on 16 vCPUs (AMD EPYC), summing to 83 s.", "BoltzTraP2, band interpolation and Boltzmann transport (12 atoms, 7 bands, 667 irreducible k-points): 31 s on 4 vCPUs (AMD EPYC).", "Together these used 24 vCPU-minutes."]}}